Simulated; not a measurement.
{"formula": "La8Ga2Si", "space_group": "C2/m", "property": "orbital make-up of the electronic states", "method": {"name": "r²SCAN, with Löwdin's projections of the states", "program": "our DFT code", "known_error": "In our tests on 61 crystals, our DFT code and VASP agreed within 0.05 eV on a centre and 1 point on a share nine times in ten, but another choice of orbitals often changes a share by 10 to 60% of itself, and typically moves a centre by 0.1 eV, or by 0.3 for an early metal's d and 0.7 for a metal's p."}, "notes": ["Our DFT code projects the states on free atoms' orbitals, made orthogonal by Löwdin's method, and our own script averages over energy, so counts and shares are approximate.", "A shell's centre is the mean energy of the middle 80% of its filled states, over all its element's atoms, and its marks are the means around their 10% and 90% points. Its count includes its share of the bonds, so a formally empty shell has one too.", "Energies are from the Fermi level, and states are counted down to −12 eV, or −17 for La 5d, Ga 4s, Ga 4p and Si 3p. A shell may have gaps between its marks, so its centre is a mean and needn't be a level. Weight in a distant band can pull a mark far out, and the centre too.", "Densities of states are of both spins, and are converged to about 5%, except beside narrow peaks and in dips. Those at the Fermi level are averaged over about 0.1 eV, so beside a steep edge they take in its tail.", "The rest of the states lies in shells that aren't named, such as most elements' outer s, or in no orbital, as between the atoms. Most metals' empty p shells aren't projected on, so their neighbours' counts and shares take in part of that weight.", "The d shell of La is wide enough to take in part of the neighbours' states, so its weight in the filled states and at the Fermi level can be too high.", "The f shell of La is empty in the free atom, so its count is mixed in from other states, and its weight in the filled states and at the Fermi level depends much on the projection."], "structure": {"cell": {"a": 19.135, "b": 5.181, "c": 7.152, "beta": 108.87}, "sites": [["La", "4i", 0.0887, 0, 0.4592], ["La", "4i", 0.158, 0, 0.9726], ["La", "4i", 0.2906, 0, 0.6884], ["La", "4i", 0.4948, 0, 0.2297], ["Ga", "4i", 0.3277, 0, 0.2785], ["Si", "2a", 0, 0, 0]], "relaxed_in": "r²SCAN", "starting_structure": "a calculated one from the Alexandria database"}, "values": {"filled_shells": {"La 5d": {"electrons_per_atom": 2.3, "centre_eV": -1.28, "lower_mark_eV": -4.0, "upper_mark_eV": -0.2}, "La 4f": {"electrons_per_atom": 0.1, "centre_eV": -0.91, "lower_mark_eV": -2.7, "upper_mark_eV": -0.1}, "Ga 4s": {"electrons_per_atom": 1.2, "centre_eV": -5.82, "lower_mark_eV": -6.0, "upper_mark_eV": -5.4}, "Ga 4p": {"electrons_per_atom": 2.1, "centre_eV": -1.33, "lower_mark_eV": -2.2, "upper_mark_eV": -0.5}, "Si 3p": {"electrons_per_atom": 2.7, "centre_eV": -2.09, "lower_mark_eV": -2.6, "upper_mark_eV": -0.9}}, "states_at_the_fermi_level_per_eV_per_atom": 0.92, "mean_states_per_eV_per_atom_in_ranges_from_the_fermi_level": {"−1.5 to 0 eV": 1.03, "−0.3 to 0 eV": 0.96, "0 to 0.3 eV": 0.98, "0 to 1.5 eV": 1.43}, "shares_at_the_fermi_level_percent": {"La 5d": 76, "La 4f": 8, "Ga 4p": 5, "Si 3p": 2, "the rest": 8}, "states_at_the_fermi_level_per_eV_per_atom_of_its_element": {"La 5d": 0.95, "La 4f": 0.1, "Ga 4s": 0.021, "Ga 4p": 0.26, "Si 3p": 0.23}}, "ground_state": {"method": "r²SCAN", "program": "our DFT code", "energy_above_hull_meV_per_atom": 47, "magnetic_order": "none"}, "notes_on_the_results": {"notes": ["Within 1.5 eV of the Fermi level the density of states, per eV and atom and averaged over about 0.1 eV, is highest (2.34) at the upper end of that range. Within 1.5 eV of the Fermi level it is lowest (0.87) at −0.40 eV."]}, "run_times": {"this_property": ["Our DFT code, r²SCAN single point with density of states (11 atoms, 294 k-points, 1,690-point k-mesh for the density of states): 92 s on 16 vCPUs (AMD EPYC)."]}}